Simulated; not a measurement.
{"formula": "Pd5Al2Si", "space_group": "Pbam", "property": "relaxed structure and formation energy", "method": {"name": "r²SCAN", "program": "dft", "known_error": "On alloys and other crystals with few anions or none in our tests, it missed measured formation enthalpies by 0.05 eV per atom and volumes by 1.5% on average. Its competing phases and elements may have used any of our builds. Put on one zero, their energies agreed within 0.13 meV per atom in nine of ten, but about one magnetic run in fifty ended in another state."}, "notes": ["A learned potential took the relaxation's first steps, and DFT finished it. No distortion of lower symmetry was looked for, except any that an order of spins or orbitals brings, so the crystal may be unstable against one.", "The hull is built from a list of measured and predicted phases of these elements, in the same method. Most of those were relaxed by a learned potential and then loosely by DFT, which in a few left the potential's cell as it was.", "In our tests the cohesive energies of 22 transition metals missed by 0.4 eV per atom on average, and a compound carries its elements' errors in proportion.", "The states at the Fermi level are averaged over about 0.1 eV.", "A label such as Pd1 counts that element's sites, in the structure's order.", "The formation energy is relative to fcc Pd (ferromagnetic in r²SCAN, unlike the real metal; the moments lower that metal by about 10 meV per Pd atom), fcc Al and diamond Si.", "Our list of phases has no other structure of this formula, so none was compared."], "structure": {"cell": {"a": 5.404, "b": 10.346, "c": 4.065}, "sites": [["Pd", "2a", 0, 0, 0], ["Pd", "4g", 0.1139, 0.2773, 0], ["Pd", "4h", 0.1766, 0.5995, 0.5], ["Al", "4h", 0.1379, 0.8519, 0.5], ["Si", "2c", 0, 0.5, 0]], "relaxed_in": "r²SCAN", "before_relaxation": {"source": "a calculated one from the Alexandria database", "space_group": "Pbam", "cell": {"a": 5.454, "b": 10.499, "c": 4.078}, "sites": [["Pd", "2a", 0, 0, 0], ["Pd", "4g", 0.1109, 0.278, 0], ["Pd", "4h", 0.179, 0.5993, 0.5], ["Al", "4h", 0.1378, 0.8511, 0.5], ["Si", "2c", 0, 0.5, 0]]}}, "values": {"formation_energy_eV_per_atom": -0.77, "energy_above_hull_meV_per_atom": 30, "cohesive_energy_eV_per_atom": 4.81, "band_gap_eV": 0.0, "states_at_fermi_level_per_eV_per_atom": 0.35, "unenhanced_sommerfeld_coefficient_mJ_per_K2_per_mol_of_atoms": 0.82, "density_g_per_cm3": 8.97, "volume_Å3_per_atom": 14.2, "magnetic_order": "none", "dimensions_of_bonding": 3, "is_polar": false, "nearest_neighbours_Å": {"Pd–Si": 2.38, "Pd–Al": 2.54}, "neighbours": {"Pd1": "4 Al at 2.65 Å, 2 Si at 2.70 Å and 8 Pd (4 at 2.87, 2 at 2.93 and 2 at 3.11 Å)", "Pd2": "1 Si at 2.38 Å, 4 Al (2 at 2.55 and 2 at 2.79 Å) and 8 Pd at 2.76 to 3.11 Å", "Pd3": "2 Si at 2.47 Å, 4 Al at 2.54 to 2.95 Å and 7 Pd (1 at 2.81, 4 at 2.87 and 2 at 2.97 Å)", "Al": "10 Pd at 2.54 to 2.95 Å", "Si": "8 Pd (2 at 2.38, 4 at 2.47 and 2 at 2.70 Å) [cube]"}, "shortest_distances_of_other_pairs_Å": {"Al–Si": 3.21, "Al–Al": 3.41}, "lowest_mixture_of_other_formulas": [{"formula": "Pd8AlSi3", "space_group": "Pm", "share_of_atoms": 0.5, "formation_energy_eV_per_atom": -0.722, "structure_is_from": "our own calculations"}, {"formula": "Pd5Al3", "space_group": "Pbam", "share_of_atoms": 0.333, "formation_energy_eV_per_atom": -0.853, "structure_is_from": "the Materials Project"}, {"formula": "PdAl", "space_group": "P2_13", "share_of_atoms": 0.167, "formation_energy_eV_per_atom": -0.926, "structure_is_from": "the Materials Project"}], "energy_above_that_mixture_meV_per_atom": 30}, "notes_on_the_results": {"notes": ["No lower state came from starting with parallel spins."]}, "run_times": {"relaxation_and_ground_state": ["The learned potential PET-MAD, first guess at the structure, which DFT may not use (16 atoms): 11 s on 4 vCPUs (AMD EPYC).", "r²SCAN single point, 2 runs (16 atoms): 17 s (140 k-points, light settings) and 22 s (48 k-points, spin-polarised) on 4 vCPUs (AMD EPYC).", "r²SCAN single point, 3 runs (16 atoms): from 9 s (140 k-points, spin-polarised, light settings) to 16 s (384 k-points) on 16 vCPUs (AMD EPYC), summing to 35 s.", "r²SCAN relaxation, 2 runs (16 atoms): 14 s (180 k-points, 6 steps) and 16 s (384 k-points, 4 steps) on 16 vCPUs (AMD EPYC).", "r²SCAN single point with band energies (16 atoms, 210 k-points, bands at 198 k-points): 18 s on 16 vCPUs (AMD EPYC).", "Together these used 25 vCPU-minutes."]}}